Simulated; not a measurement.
{"formula": "Y3CuAl3Sn2", "space_group": "P-62m", "property": "relaxed structure and formation energy", "method": {"name": "r²SCAN", "program": "dft", "known_error": "On alloys and other crystals with few anions or none in our tests, it missed measured formation enthalpies by 0.05 eV per atom and volumes by 1.5% on average. Its competing phases and elements may have used any of our builds. Put on one zero, their energies agreed within 0.13 meV per atom in nine of ten, but about one magnetic run in fifty ended in another state."}, "notes": ["A learned potential took the relaxation's first steps, and DFT finished it. No distortion of lower symmetry was looked for, except any that an order of spins or orbitals brings, so the crystal may be unstable against one.", "The values with spin–orbit coupling rest on a further run, with no atom moved. All the others leave it out.", "The hull is built from a list of measured and predicted phases of these elements, in the same method. Most of those were relaxed by a learned potential and then loosely by DFT, which in a few left the potential's cell as it was.", "In our tests the cohesive energies of 22 transition metals missed by 0.4 eV per atom on average, and a compound carries its elements' errors in proportion.", "The states at the Fermi level are averaged over about 0.1 eV.", "The formation energy is relative to hcp Y (ferromagnetic in r²SCAN, unlike the real metal; the moments lower that metal by about 40 meV per Y atom), fcc Cu, fcc Al and grey Sn.", "Our list of phases has no other structure of this formula, so none was compared.", "r²SCAN puts grey tin, the reference for Sn, about 0.1 eV per atom too far below white tin, the metal (against the real difference in Mehl et al., arXiv:2010.07168). So a metal's formation energy can be about 0.1 eV too high for each Sn atom, as our fit to measured intermetallics also finds, with a wide scatter. That changes its energy above the hull only where elemental Sn is a competing phase."], "values": {"formation_energy_eV_per_atom": -0.62, "energy_above_hull_meV_per_atom": 30, "cohesive_energy_eV_per_atom": 4.35, "band_gap_eV": 0.0, "states_at_fermi_level_per_eV_per_atom": 0.37, "unenhanced_sommerfeld_coefficient_mJ_per_K2_per_mol_of_atoms": 0.88, "density_g_per_cm3": 5.49, "volume_Å3_per_atom": 21.81, "magnetic_order": "none", "formation_energy_with_spin_orbit_eV_per_atom": -0.621, "band_gap_with_spin_orbit_eV": 0.0, "states_at_fermi_level_with_spin_orbit_per_eV_per_atom": 0.38, "dimensions_of_bonding": 3, "is_polar": false, "nearest_neighbours_Å": {"Cu–Al": 2.68, "Y–Cu": 2.82, "Al–Sn": 2.92}, "neighbours": {"Y": "1 Cu at 2.82 Å, 4 Sn at 3.11 Å and 6 Al (4 at 3.25 and 2 at 3.57 Å)", "Cu": "6 Al at 2.68 Å and 3 Y at 2.82 Å", "Al": "2 Cu at 2.68 Å, 2 Al at 2.79 Å, 2 Sn at 2.92 Å and 6 Y (4 at 3.25 and 2 at 3.57 Å)", "Sn": "3 Al at 2.92 Å and 6 Y at 3.11 Å"}, "shortest_distances_of_other_pairs_Å": {"Y–Y": 3.91}, "lowest_mixture_of_other_formulas": [{"formula": "YCuAl3", "space_group": "I4mm", "share_of_atoms": 0.556, "formation_energy_eV_per_atom": -0.487, "structure_is_by_analogy": true}, {"formula": "YSn", "space_group": "Cmcm", "share_of_atoms": 0.444, "formation_energy_eV_per_atom": -0.853, "structure_is_by_analogy": true}], "energy_above_that_mixture_meV_per_atom": 30}, "structure": {"cell": {"a": 7.285, "c": 4.271}, "sites": [["Y", "3f", 0.3866, 0, 0], ["Cu", "1a", 0, 0, 0], ["Al", "3g", 0.7788, 0, 0.5], ["Sn", "2d", "1/3", "2/3", 0.5]], "relaxed_in": "r²SCAN", "before_relaxation": {"source": "a calculated one from the Alexandria database", "space_group": "P-62m", "cell": {"a": 7.327, "c": 4.28}, "sites": [["Y", "3f", 0.3874, 0, 0], ["Cu", "1a", 0, 0, 0], ["Al", "3g", 0.778, 0, 0.5], ["Sn", "2d", "1/3", "2/3", 0.5]]}}, "notes_on_the_results": {"notes": ["No lower state came from starting with parallel or opposed spins."]}, "run_times": {"relaxation_and_ground_state": ["The learned potential PET-MAD, first guess at the structure, which DFT may not use (9 atoms): 17 s on 4 vCPUs (AMD EPYC).", "r²SCAN single point, 9 runs: from 7 s (9 atoms, 200 k-points, light settings) to 25 s (18 atoms, 100 k-points, spin-polarised, light settings) on 4 vCPUs (AMD EPYC), summing to 2.2 min.", "r²SCAN single point, 3 runs (18 atoms, spin-polarised, light settings): from 16 s (100 k-points) to 28 s (144 k-points) on 16 vCPUs (AMD EPYC), summing to 66 s.", "r²SCAN relaxation (9 atoms, 225 k-points, 5 steps): 17 s on 4 vCPUs (AMD EPYC).", "r²SCAN relaxation (9 atoms, 588 k-points, 4 steps): 13 s on 16 vCPUs (AMD EPYC).", "r²SCAN single point with band energies (9 atoms, 324 k-points, bands at 116 k-points): 10 s on 16 vCPUs (AMD EPYC).", "r²SCAN single point with density of states (9 atoms, 112 k-points, 896-point k-mesh for the density of states): 19 s on 4 vCPUs (AMD EPYC).", "r²SCAN+SOC single point with density of states (9 atoms, 112 k-points, 896-point k-mesh for the density of states): 19 s on 16 vCPUs (AMD EPYC).", "Together these used 41 vCPU-minutes."]}}